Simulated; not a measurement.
{"formula": "Sc4RhIr", "space_group": "C2/c", "property": "electric field gradients and quadrupole couplings", "method": {"name": "r²SCAN", "program": "dft", "known_error": "These runs use the DFT code's usual PAW data, as the ground state did."}, "notes": ["The gradients are for atoms at rest. Vzz is the tensor's principal value of largest size. A coupling is the size of eQVzz/h, for the isotope's tabulated quadrupole moment Q (Stone, IAEA, INDC(NDS)-0833, 2021). A site's number counts its element's sites in the structure's order.", "Spin–orbit coupling is left out, which can move the gradients at and beside Ir. In our tests it moved some heavy elements' by next to nothing, and Bi's in Bi₂Se₃ by over half.", "The gradients are those of the magnetic state, whose order, uneven filling of the orbitals or slight distortion can give a site a gradient or an asymmetry that the structure's symmetry forbids. Where it makes a site's atoms differ, the largest is given. An NQR line leaves out the hyperfine field of that order, which would split it."], "caution": "Some of these results are doubtful; see the notes after them.", "structure": {"cell": {"a": 8.385, "b": 12.187, "c": 5.823, "beta": 124.13}, "sites": [["Sc", "8f", 0.1331, 0.1811, 0.101], ["Sc", "8f", 0.1924, 0.4387, 0.2702], ["Rh", "4e", 0, 0.9999, 0.25], ["Ir", "4e", 0, 0.6368, 0.25]], "relaxed_in": "r²SCAN", "starting_structure": "a calculated one from the Alexandria database"}, "values": {"sites": {"Sc1": {"Vzz_1e21_V_per_m2": 2.54, "asymmetry": 0.92, "isotope": "45Sc", "quadrupole_coupling_size_MHz": 13.5, "highest_NQR_line_MHz": 2.63}, "Sc2": {"Vzz_1e21_V_per_m2": 3.7, "asymmetry": 0.83, "isotope": "45Sc", "quadrupole_coupling_size_MHz": 19.7, "highest_NQR_line_MHz": 3.91}, "Rh": {"Vzz_1e21_V_per_m2": -13.5, "asymmetry": 0.62}, "Ir": {"Vzz_1e21_V_per_m2": 13.6, "asymmetry": 0.57, "Vzz_axis": "at 29° to its shortest bond (to Sc)", "isotope": "191Ir", "quadrupole_coupling_size_MHz": 268, "highest_NQR_line_MHz": 141}}}, "ground_state": {"method": "r²SCAN", "program": "dft", "energy_above_hull_meV_per_atom": 78, "magnetic_order": "ferromagnetic", "kind_of_order_is_decided_in_this_method": false}, "notes_on_the_results": {"notes": ["By Löwdin's projections in the DFT code, Ir's d orbitals hold 8.18 electrons, and dxy + dx²−y² − (dxz + dyz)/2 − dz² is +0.01, with z along the axis of Vzz. These counts move charge from anions to cations, so they compare only between sites with like neighbours, and to about 0.03 electron. A positive imbalance makes Vzz more positive, but uneven p orbitals, which aren't counted, often outweigh it.", "The gradient at Ir is less sure than the known error says.", "At Sc1, Sc2 and Rh, a coarser mesh of k-points may change the gradient by up to a quarter, or by 0.04 × 10²¹ V/m² where it is small.", "Where the asymmetry is near 1, Vzz's sign and axis say little.", "The remaining notes are on the crystal's structure and ground state.", "The magnetic order is undecided, since the lowest states are too close to rank with confidence. DFT often gives a metal weak moments that the real one lacks, so this one's may not be real."]}, "run_times": {"this_property": ["r²SCAN single point with electric field gradients (12 atoms, 792 k-points, spin-polarised): 6.9 min on 16 vCPUs (Intel Xeon).", "r²SCAN single point with electric field gradients on a coarser k-mesh as a check (12 atoms, 360 k-points, spin-polarised): 2.6 min on 16 vCPUs (Intel Xeon).", "r²SCAN single point (12 atoms, 360 k-points, spin-polarised): 80 s on 16 vCPUs (Intel Xeon).", "Together these used 2.9 vCPU-hours."]}}